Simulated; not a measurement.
{"formula": "Rb3Y2ThS6", "space_group": "C2/m", "property": "orbital make-up of the electronic states", "method": {"name": "r²SCAN+rVV10, with Löwdin's projections of the states", "program": "our DFT code", "known_error": "In our tests on 61 crystals, our DFT code and VASP agreed within 0.05 eV on a centre and 1 point on a share nine times in ten, but another choice of orbitals often changes a share by 10 to 60% of itself, and typically moves a centre by 0.1 eV, or by 0.3 for an early metal's d and 0.7 for a metal's p."}, "notes": ["Our DFT code projects the states on free atoms' orbitals, made orthogonal by Löwdin's method, and our own script averages over energy, so counts and shares are approximate.", "A shell's centre is the mean energy of the middle 80% of its filled states, over all its element's atoms, and its marks are the means around their 10% and 90% points. Its count includes its share of the bonds, so a formally empty shell has one too.", "Energies are from the Fermi level, and states are counted down to −12 eV, or −17 for Rb 4p, Y 4d, Th 6d and S 3p. A shell may have gaps between its marks, so its centre is a mean and needn't be a level. Weight in a distant band can pull a mark far out, and the centre too.", "Densities of states are of both spins, and are converged to about 5%, except beside narrow peaks and in dips. Those at the Fermi level are averaged over about 0.1 eV, so beside a steep edge they take in its tail.", "The empty d shell of Rb isn't projected on, though those of Ca, Sr and Ba are. So the other atoms' figures take in part of that weight, and can read up to about a fifth higher than they would beside one of those three.", "The rest of the states lies in shells that aren't named, such as most elements' outer s, or in no orbital, as between the atoms. Most metals' empty p shells aren't projected on, so their neighbours' counts and shares take in part of that weight.", "The d shells of Y and Th are wide enough to take in part of the neighbours' states, so their weight in the filled states and at the Fermi level can be too high.", "The f shell of Th is empty in the free atom, so its count is mixed in from other states, and its weight in the filled states and at the Fermi level depends much on the projection.", "These states are calculated without spin–orbit coupling, which would split Rb 4p, Th 5f and Th 6d."], "values": {"filled_shells": {"Rb 4p": {"electrons_per_atom": 6.0, "centre_eV": -12.93, "lower_mark_eV": -13.5, "upper_mark_eV": -12.7}, "Y 4d": {"electrons_per_atom": 1.8, "centre_eV": null, "lower_mark_eV": null, "upper_mark_eV": -1.4}, "Th 6d": {"electrons_per_atom": 2.4, "centre_eV": null, "lower_mark_eV": null, "upper_mark_eV": -1.9}, "Th 5f": {"electrons_per_atom": 0.6, "centre_eV": -3.84, "lower_mark_eV": -4.8, "upper_mark_eV": -2.6}, "S 3p": {"electrons_per_atom": 4.9, "centre_eV": -4.41, "lower_mark_eV": -5.5, "upper_mark_eV": -3.6}}, "states_at_the_fermi_level_per_eV_per_atom": 0.36, "mean_states_per_eV_per_atom_in_ranges_from_the_fermi_level": {"−1.5 to 0 eV": 0.056, "−0.3 to 0 eV": 0.24, "0 to 0.3 eV": 0.49, "0 to 1.5 eV": 1.04}, "shares_at_the_fermi_level_percent": {"Y 4d": 44, "Th 6d": 24, "S 3p": 9, "Th 5f": 6, "the rest": 16}, "states_at_the_fermi_level_per_eV_per_atom_of_its_element": {"Y 4d": 0.95, "Th 6d": 1.03, "Th 5f": 0.26, "S 3p": 0.065}}, "structure": {"cell": {"a": 7.048, "b": 12.211, "c": 7.986, "beta": 107.12}, "sites": [["Rb", "2a", 0, 0, 0], ["Rb", "4g", 0, 0.3332, 0], ["Y", "4h", 0, 0.1666, 0.5], ["Th", "2d", 0, 0.5, 0.5], ["S", "4i", 0.229, 0, 0.6979], ["S", "8j", 0.2342, 0.3315, 0.6977]], "relaxed_in": "r²SCAN+rVV10", "starting_structure": "a calculated one from the Alexandria database"}, "ground_state": {"method": "r²SCAN+rVV10", "program": "our DFT code", "energy_above_hull_meV_per_atom": 26, "magnetic_order": "none"}, "notes_on_the_results": {"notes": ["Part of Y 4d lies far down, among the s bands, which pull its lower mark down to −13.0 eV, and can pull its centre too, which comes out at −5.19 eV, so neither is given as a value.", "Part of Th 6d lies far down, among the s bands, which pull its lower mark down to −14.2 eV, and can pull its centre too, which comes out at −5.78 eV, so neither is given as a value.", "Within 1.5 eV of the Fermi level the density of states, per eV and atom and averaged over about 0.1 eV, is highest (2.87) at +1.35 eV. It stays above half of that from +1.12 to +1.48 eV. Unaveraged, it is under 0.002, as in a gap or a very light band, from about −3.23 to −0.43 eV.", "The remaining notes are on the crystal's structure and ground state.", "The ground state's Fermi level lies about 0.4 eV above a gap of about 2.8 eV, with 1 electron between them for every 12 atoms."]}, "run_times": {"this_property": ["Our DFT code, r²SCAN+rVV10 single point with density of states (12 atoms, 180 k-points, 1,089-point k-mesh for the density of states): 60 s on 16 vCPUs (Intel Xeon)."]}}